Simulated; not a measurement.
{"formula": "GaAl7N8", "space_group": "Cm", "property": "a dopant's or impurity's charge states, levels and formation energy", "of": {"defect": "Fe on Al's site", "site": ["Al", "2a", 0.5827, 0, 0.666]}, "series": ["Guests on Al's site in GaAl7N8 (Cm)", "Fe on Al's site in different crystals"], "results": {"r²SCAN": {"method": {"name": "r²SCAN supercell at one k-point, searched from several starting structures in PBEsol, corrected for its size, and set against HSE06's band edges, with the energies of the states that are stable or nearly so from a larger supercell of 128 atoms", "program": "VASP 6.6.1 for the supercells and the alignment of the band edges, and our DFT code for the host's permittivities, gap in HSE06 and competing phases, with our own scripts for the search, the relaxations and the size correction", "known_error": "As it's run here, against 45 measured levels of 3d metals on a site (19 in Si or Ge), this method was 0.21 eV off on average, or 17% of the gap (101% at worst), and mostly too high, where guessing mid-gap is 24% off. Any that it didn't find in the gap (8) count as at its edge. That missed our pass mark, since it often mistook the change from one guest to another. As it's run here, 30 levels of 3d metals were 0.19 eV from measured ones on average, or 22% of their mean depth, and mostly too high. Any that it didn't find in the gap (1) count as at its edge. The tests of the method as it's run here weren't blind: the calculation, and our rules for which values count, were refined after results on those cases had been seen, though nothing was fitted to them. With earlier builds and no larger supercell, a blind test passed our mark on 28 levels of Ti to Cu, nearly all in tetrahedral semiconductors, whose depths were 0.18 eV from measured ones on average (21% of the mean depth), though both in gaps of over 3.5 eV were 0.8 eV too high. Formation energies were checked only for 8 interstitial 3d metals in Si, and were 0.43 eV (16%) from measured ones on average, and mostly too low.", "formation_energies": "They are VASP's, all lowered by 0.09 eV, which is our DFT code's difference from it on single points at a charge of 0, each with its own elements. That is because VASP's PAW files here are lighter."}, "values": {"host_band_gap_in_HSE06_eV": 5.23, "stable_charges": [2, 1, 0, -1], "transition_levels": [{"charges": "+2/+1", "above_valence_band_eV": 0.21, "below_conduction_band_eV": 5.02}, {"charges": "+1/0", "above_valence_band_eV": 0.88, "below_conduction_band_eV": 4.34}, {"charges": "0/-1", "above_valence_band_eV": 3.62, "below_conduction_band_eV": 1.61}], "formation_energy_with_fermi_level_at_valence_band_top_eV": {"+3": 0.47, "+2": 0.34, "+1": 0.54, "0": 1.43, "-1": 5.05, "-2": 10.58}, "formation_energy_with_fermi_level_in_mid_gap_eV": 1.43, "growth_for_these_energies": {"favours_the_defect": "most", "chemical_potentials_from_elements_at_0_K_eV": {"Fe": -0.09, "Al": -2.23}, "in_equilibrium_with": ["N₂ gas at 1000 K and 1 bar", "solid Fe₃Ga from the Materials Project", "solid GaN from the Materials Project", "solid AlN from the Materials Project"]}, "unpaired_electrons": {"+2": 3, "+1": 4, "0": 5, "-1": 4}, "capture_of_a_carrier": {"charge_before": -1, "captures": "hole", "zero_phonon_line_eV": 3.62, "relaxation_energy_eV": 0.6, "mean_phonon_energy_meV": 83, "huang_rhys_factor": 7.2, "classical_barrier_to_nonradiative_capture_eV": 3.8, "emission_peak_if_radiative_eV": 3.02, "emission_width_at_300_K_eV": 0.55}}, "bader_charges": {"method": "Bader's partition of r²SCAN's density in our DFT code, on VASP's structures and spins, in units of e. They are usually much smaller than formal charges.", "by_the_cell's_charge": {"+2": {"guest": 1.57, "atom_that_it_replaces": 2.5, "nearest_neighbours": [{"element": "N", "count": 4, "mean_charge": -1.9, "in_the_perfect_crystal": -2.45}]}, "+1": {"guest": 1.55, "atom_that_it_replaces": 2.5, "nearest_neighbours": [{"element": "N", "count": 4, "mean_charge": -2.06, "in_the_perfect_crystal": -2.45}]}, "0": {"guest": 1.53, "atom_that_it_replaces": 2.5, "nearest_neighbours": [{"element": "N", "count": 4, "mean_charge": -2.21, "in_the_perfect_crystal": -2.45}]}, "−1": {"guest": 1.17, "atom_that_it_replaces": 2.5, "nearest_neighbours": [{"element": "N", "count": 4, "mean_charge": -2.3, "in_the_perfect_crystal": -2.45}]}}}, "second_code": {"method": "Our DFT code repeated the stable states in r²SCAN as single points on VASP's structures and spins, with its own PAW files and its own energies of the elements. It then searched each for a lower electronic state, with the spin free and the atoms held. The structures, the band edges, any change in a larger supercell and any hydrogen-like estimate are taken from the first calculation, so those aren't checked.", "levels_above_valence_band": {"(+2/+1)": {"VASP_eV": 0.21, "dft_eV": 0.25, "difference_as_percent_of_the_gap": 0.9}, "(+1/0)": {"VASP_eV": 0.88, "dft_eV": 0.92, "difference_as_percent_of_the_gap": 0.6}, "(0/−1)": {"VASP_eV": 3.62, "dft_eV": 3.64, "difference_as_percent_of_the_gap": 0.3}}, "formation_energy_from_the_elements_in_mid_gap": {"VASP_eV": 3.66, "dft_eV": 3.57, "difference_as_percent": -2.5}, "search_by_charge": {"+2": "It found no state more than 0.05 eV lower.", "+1": "It found no state more than 0.05 eV lower.", "0": "It found no state more than 0.05 eV lower.", "−1": "It found no state more than 0.05 eV lower."}}}, "HSE06": {"method": {"name": "HSE06 supercell at one k-point, with the atoms relaxed from where r²SCAN left them after a search in PBEsol, and corrected for its size, with r²SCAN's changes of energy in a larger supercell of 128 atoms", "program": "Our DFT code, after the semilocal runs in VASP 6.6.1, with our own scripts for the search, the relaxations and the size correction", "known_error": "As it's run here, against 45 measured levels of 3d metals on a site (19 in Si or Ge), this method was 0.18 eV off on average, or 16% of the gap (101% at worst), where guessing mid-gap is 24% off. Any that it didn't find in the gap (7) count as at its edge. That missed our pass mark, since it often mistook the change from one guest to another. As it's run here, 30 levels of 3d metals were 0.18 eV from measured ones on average, or 21% of their mean depth. Any that it didn't find in the gap (5) count as at its edge. The tests of the method as it's run here weren't blind: the calculation, and our rules for which values count, were refined after results on those cases had been seen, though nothing was fitted to them."}, "values": {"host_band_gap_eV": 5.23, "stable_charges": [1, 0, -1], "transition_levels": [{"charges": "+1/0", "above_valence_band_eV": 0.34, "below_conduction_band_eV": 4.89}, {"charges": "0/-1", "above_valence_band_eV": 3.25, "below_conduction_band_eV": 1.98}], "capture_of_a_carrier": {"charge_before": -1, "captures": "hole", "zero_phonon_line_eV": 3.25, "relaxation_energy_eV": 0.67, "mean_phonon_energy_meV": 85, "huang_rhys_factor": 7.9, "classical_barrier_to_nonradiative_capture_eV": 2.46, "emission_peak_if_radiative_eV": 2.58, "emission_width_at_300_K_eV": 0.59}}}, "DD-RSH-CAM": {"method": {"name": "DD-RSH-CAM supercell at one k-point, with the atoms relaxed from where r²SCAN left them after a search in PBEsol, and corrected for its size, with r²SCAN's changes of energy in a larger supercell of 128 atoms", "program": "Our DFT code, after the semilocal runs in VASP 6.6.1, with our own scripts for the search, the relaxations and the size correction", "known_error": "As it's run here, against 42 measured levels of 3d metals on a site (19 in Si or Ge), this method was 0.23 eV off on average, or 19% of the gap (89% at worst), where guessing mid-gap is 24% off. Any that it didn't find in the gap (7) count as at its edge. That missed our pass mark, since it often mistook the change from one guest to another. It gave no value for 3 more. As it's run here, 27 levels of 3d metals were 0.44 eV from measured ones on average, or 51% of their mean depth. We count that as a miss. Any that it didn't find in the gap (7) count as at its edge. It gave no value for 3 more, which may be the harder ones. The tests of the method as it's run here weren't blind: the calculation, and our rules for which values count, were refined after results on those cases had been seen, though nothing was fitted to them."}, "values": {"host_band_gap_eV": 5.99, "stable_charges": [1, 0, -1], "transition_levels": [{"charges": "+1/0", "above_valence_band_eV": 0.48, "below_conduction_band_eV": 5.51}, {"charges": "0/-1", "above_valence_band_eV": 4.08, "below_conduction_band_eV": 1.91}], "capture_of_a_carrier": {"charge_before": -1, "captures": "hole", "zero_phonon_line_eV": 4.08, "relaxation_energy_eV": 0.79, "mean_phonon_energy_meV": 85, "huang_rhys_factor": 9.3, "classical_barrier_to_nonradiative_capture_eV": 3.41, "emission_peak_if_radiative_eV": 3.29, "emission_width_at_300_K_eV": 0.63}}}}, "agreement": "The functionals r²SCAN, HSE06 and DD-RSH-CAM agree that this defect can turn positive (a donor level) or negative (an acceptor level), but not on its charges: in r²SCAN it is stable at a charge of +2, +1, 0 and −1; in HSE06 and DD-RSH-CAM at +1, 0 and −1. A level counts here however deep it is, and needn't dope the crystal. Of the levels that can be compared, (+1/0) differs most: r²SCAN, HSE06 and DD-RSH-CAM put it 17%, 7% and 8% of the way up their gaps, and differ by 10% of the gap. These results aren't independent: the hybrids start from r²SCAN's structures and spins, or from each other's, and try no other charge, and r²SCAN takes HSE06's band edges.", "formation_energy_from_the_elements_in_mid_gap": {"about": "The guest comes from its element at 0 K, and any atom that it replaces returns to its own, so no compound limits their chemical potentials. The Fermi level is in the middle of HSE06's gap, and each method has its own lowest charge there. The elements have r²SCAN's structures and magnetic orders in each method, but for weak moments and moves worth under 0.05 eV, and any change that r²SCAN found in a larger supercell is added in each. Unless it's noted otherwise, the r²SCAN and rev-vdW-DF2 values are VASP's, shifted by our DFT code's difference from it on single points in r²SCAN. The HSE06 value comes from the same code and supercells as its levels, with no dispersion forces. The rev-vdW-DF2 value comes from single points in VASP on r²SCAN's structures and spins, at each charge within 0.5 eV of the lowest in r²SCAN. HSE06's and rev-vdW-DF2's formation energies haven't been checked against measurements. HSE06's value rests on elemental Fe, and a hybrid is poorly suited to a magnetic metal.", "r²SCAN": {"program": "VASP, shifted towards our DFT code", "charge": 0, "energy_eV": 3.57}, "HSE06": {"program": "our DFT code", "charge": 0, "energy_eV": 3.01, "by_charge_with_fermi_level_at_valence_band_top_eV": {"+1": 2.67, "0": 3.01, "−1": 6.26}}, "rev-vdW-DF2": {"program": "VASP, shifted towards our DFT code", "charge": 0, "energy_eV": 3.99}, "agreement": {"on_the_sign": "they agree", "spread_eV": 0.98, "spread_as_percent_of_the_mean_size": 28}}, "explaining_quantities": {"about": "These are for the first supercell, and the charges that came out stable, except those whose energy is only an estimate. Each functional relaxes from the last one's structure, and stops once it's predicted to gain under 8 meV more (16 in r²SCAN, after its first step), so distances may be a few hundredths of an Å off its own minimum, or still the last one's. One k-point can split bonds that should be equal, by as much as 6% for a soft centre in a narrow gap, and so a splitting of that size doesn't show a real distortion. A guest's move off its site may be false too. Orbitals are Kohn–Sham ones at the supercell's one k-point, which misses the band edges, and count from that functional's own valence-band top with no correction for the cell's charge, so they aren't transition levels. The nearest atoms needn't all be bonded.", "host_band_edges_on_r²SCAN's_structure_with_the_mean_potentials_aligned": {"r²SCAN": {"valence_band_top_eV": 0.0, "conduction_band_bottom_eV": 4.48}, "HSE06": {"valence_band_top_eV": -0.63, "conduction_band_bottom_eV": 4.59}}, "host_static_permittivity_in_r²SCAN_principal_values": [8.0, 8.0, 9.3], "r²SCAN": {"moments_and_shares": "within VASP's atomic spheres", "nearest_atoms_of_the_replaced_atom_Å": {"N": [1.89, 1.89, 1.89, 1.91]}, "by_charge": {"+2": {"nearest_atoms_Å": {"N": [1.84, 1.85, 1.85, 1.85]}, "guest_off_its_site_Å": 0.02, "largest_move_of_a_host_atom_Å": 0.08, "the_cell's_moment_μB": 3, "moment_on_the_guest_μB": 2.7, "highest_filled_orbital": {"eV": 0.03, "percent_on_the_guest": 39}, "lowest_empty_orbital": {"eV": 0.49, "percent_on_the_guest": 44}}, "+1": {"nearest_atoms_Å": {"N": [1.88, 1.9, 1.93, 1.93]}, "guest_off_its_site_Å": 0.01, "largest_move_of_a_host_atom_Å": 0.06, "the_cell's_moment_μB": 4, "moment_on_the_guest_μB": 3.38, "highest_filled_orbital": {"eV": 0.23, "percent_on_the_guest": 35}, "lowest_empty_orbital": {"eV": 0.58, "percent_on_the_guest": 39}}, "0": {"nearest_atoms_Å": {"N": [1.96, 1.97, 1.97, 1.98]}, "guest_off_its_site_Å": 0.0, "largest_move_of_a_host_atom_Å": 0.07, "the_cell's_moment_μB": 5, "moment_on_the_guest_μB": 3.9, "highest_filled_orbital": {"eV": 0.42, "percent_on_the_guest": 32}, "lowest_empty_orbital": {"eV": 2.62, "percent_on_the_guest": 91}}, "-1": {"nearest_atoms_Å": {"N": [2.03, 2.04, 2.04, 2.05]}, "guest_off_its_site_Å": 0.02, "largest_move_of_a_host_atom_Å": 0.17, "the_cell's_moment_μB": 4, "moment_on_the_guest_μB": 3.42, "highest_filled_orbital": {"eV": 3.11, "percent_on_the_guest": 93}, "lowest_empty_orbital": {"eV": 4.03, "percent_on_the_guest": 94}}}}, "HSE06": {"moments_and_shares": "Hirshfeld's and Voronoi's, in our DFT code", "nearest_atoms_of_the_replaced_atom_Å": {"N": [1.89, 1.89, 1.89, 1.91]}, "by_charge": {"+1": {"nearest_atoms_Å": {"N": [1.89, 1.89, 1.92, 1.92]}, "guest_off_its_site_Å": 0.01, "largest_move_of_a_host_atom_Å": 0.06, "the_cell's_moment_μB": 4, "moment_on_the_guest_μB": 3.61, "highest_filled_orbital": {"eV": -0.08, "percent_on_the_guest": 12}, "lowest_empty_orbital": {"eV": 1.1, "percent_on_the_guest": 23}}, "0": {"nearest_atoms_Å": {"N": [1.95, 1.96, 1.96, 1.97]}, "guest_off_its_site_Å": 0.01, "largest_move_of_a_host_atom_Å": 0.06, "the_cell's_moment_μB": 5, "moment_on_the_guest_μB": 4.03, "highest_filled_orbital": {"eV": 0.16, "percent_on_the_guest": 12}, "lowest_empty_orbital": {"eV": 4.08, "percent_on_the_guest": 80}}, "-1": {"nearest_atoms_Å": {"N": [2.03, 2.04, 2.04, 2.06]}, "guest_off_its_site_Å": 0.01, "largest_move_of_a_host_atom_Å": 0.16, "the_cell's_moment_μB": 4, "moment_on_the_guest_μB": 3.51, "highest_filled_orbital": {"eV": 2.12, "percent_on_the_guest": 82}, "lowest_empty_orbital": {"eV": 5.83, "percent_on_the_guest": 72}}}}, "DD-RSH-CAM": {"moments_and_shares": "Hirshfeld's and Voronoi's, in our DFT code", "nearest_atoms_of_the_replaced_atom_Å": {"N": [1.89, 1.89, 1.89, 1.91]}, "by_charge": {"+1": {"nearest_atoms_Å": {"N": [1.93, 1.93, 1.93, 2.02]}, "guest_off_its_site_Å": 0.05, "largest_move_of_a_host_atom_Å": 0.08, "the_cell's_moment_μB": 4, "moment_on_the_guest_μB": 4.17, "highest_filled_orbital": {"eV": -0.26, "percent_on_the_guest": 1}, "lowest_empty_orbital": {"eV": 1.71, "percent_on_the_guest": 10}}, "0": {"nearest_atoms_Å": {"N": [1.96, 1.97, 1.97, 1.98]}, "guest_off_its_site_Å": 0.01, "largest_move_of_a_host_atom_Å": 0.08, "the_cell's_moment_μB": 5, "moment_on_the_guest_μB": 4.29, "highest_filled_orbital": {"eV": -0.03, "percent_on_the_guest": 4}, "lowest_empty_orbital": {"eV": 5.96, "percent_on_the_guest": 61}}, "-1": {"nearest_atoms_Å": {"N": [2.05, 2.06, 2.06, 2.09]}, "guest_off_its_site_Å": 0.01, "largest_move_of_a_host_atom_Å": 0.18, "the_cell's_moment_μB": 4, "moment_on_the_guest_μB": 3.66, "highest_filled_orbital": {"eV": 1.45, "percent_on_the_guest": 79}, "lowest_empty_orbital": {"eV": 7.08, "percent_on_the_guest": 2}}}}}, "structure": {"host": {"relaxed_in": "r²SCAN", "relaxed_by": "our DFT code", "cell": {"a": 10.019, "b": 6.231, "c": 7.364, "beta": 132.87}, "sites": [["Ga", "2a", 0, 0, 0], ["Al", "2a", 0.0854, 0, 0.6667], ["Al", "2a", 0.5012, 0, 0.0005], ["Al", "2a", 0.5827, 0, 0.666], ["Al", "4b", 0.2511, 0.2502, 0.5008], ["Al", "4b", 0.3348, 0.2494, 0.1681], ["N", "2a", 0.3109, 0, 0.0007], ["N", "2a", 0.3929, 0, 0.6667], ["N", "2a", 0.8052, 0, 1], ["N", "2a", 0.8928, 0, 0.6602], ["N", "4b", 0.0613, 0.2506, 0.5008], ["N", "4b", 0.1471, 0.2548, 0.1709]], "starting_structure": "an ordered model of a disordered alloy, made by putting other elements into a structure from the Materials Project or the Crystallography Open Database and relaxing it with the learned potential PET-OMat"}, "defect_in_r²SCAN": {"supercell_vectors_Å": [[-5.009, -6.231, -5.396], [5.009, -6.231, 5.396], [-5.01, -6.231, 5.398]], "the_16_nearest_atoms_from_the_guest_by_charge_Å": {"+2": [["N", 0.49, 0.0, 1.77], ["N", -1.85, 0.0, 0.02], ["N", 0.59, -1.5, -0.92], ["N", 0.59, 1.5, -0.92], ["Ga", 2.54, 0.0, 1.78], ["Al", -2.5, 0.0, 1.86], ["Al", -2.5, 1.61, -0.94], ["Al", -2.5, -1.61, -0.94], ["Al", 2.56, -1.54, -0.91], ["Al", 2.55, 1.54, -0.91], ["N", 3.14, 0.0, -0.05], ["Al", -0.01, 3.14, 0.02], ["Al", -0.01, -3.14, 0.02], ["Al", -0.03, -1.61, 2.72], ["Al", -0.03, 1.61, 2.72], ["Al", -0.02, 1.54, -2.77]], "+1": [["N", -1.88, 0.0, 0.01], ["N", 0.52, 0.0, 1.82], ["N", 0.61, 1.58, -0.92], ["N", 0.61, -1.59, -0.92], ["Ga", 2.53, 0.0, 1.78], ["Al", -2.48, 1.6, -0.92], ["Al", -2.48, -1.6, -0.92], ["Al", -2.49, 0.0, 1.85], ["Al", 2.53, 1.56, -0.91], ["Al", 2.53, -1.56, -0.91], ["N", 3.14, 0.0, -0.05], ["Al", 0.01, 1.55, -2.73], ["Al", 0.01, -1.55, -2.73], ["Al", 0.02, 3.14, 0.0], ["Al", 0.02, -3.14, 0.0], ["Al", 0.0, 1.6, 2.72]], "0": [["N", 0.58, 0.0, 1.87], ["N", 0.64, -1.61, -0.92], ["N", 0.64, 1.61, -0.92], ["N", -1.98, 0.0, 0.0], ["Al", -2.5, -1.57, -0.9], ["Al", -2.51, 1.57, -0.9], ["Al", -2.5, 0.0, 1.82], ["Ga", 2.52, 0.0, 1.81], ["Al", 2.53, 1.56, -0.89], ["Al", 2.53, -1.56, -0.89], ["Al", 0.01, -1.56, -2.7], ["Al", 0.01, 1.56, -2.7], ["Al", 0.03, 3.13, 0.01], ["Al", 0.02, -3.13, 0.01], ["N", 3.14, 0.0, -0.03], ["Al", 0.01, 1.57, 2.72]], "-1": [["N", 0.59, 0.0, 1.94], ["N", 0.69, -1.66, -0.96], ["N", 0.69, 1.66, -0.96], ["N", -2.05, 0.0, 0.04], ["Al", -2.48, 1.56, -0.87], ["Al", -2.49, -1.55, -0.87], ["Ga", 2.51, 0.0, 1.81], ["Al", -2.5, 0.0, 1.83], ["Al", 0.05, -3.11, 0.0], ["Al", 2.54, -1.56, -0.89], ["Al", 0.03, -1.57, -2.69], ["Al", 0.03, 1.57, -2.68], ["Al", 2.54, 1.57, -0.89], ["Al", 0.05, 3.11, 0.0], ["Al", 0.03, -1.56, 2.74], ["Al", 0.03, 1.57, 2.74]]}}}, "notes": {"on all the methods": ["Charges from +3 to −3 were calculated, in a supercell of 64 atoms whose images lie 9.6 Å apart. There, at one mean-value k-point, away from Γ, VASP relaxed 188 defect structures with PBEsol, and then, with r²SCAN, the best at each charge that the defect held. A relaxation stops, often at its first step in the second functional, once it is predicted to gain under 4 meV more in the first or 8 meV in the second (16 after its first step), and that gain is counted. One that runs out of steps may have up to 50 meV left. The size correction (after Kumagai and Oba) uses a static permittivity of 8.0 to 9.3 by axis. Of the structures in PBEsol, 24 began from random distortions on the reported site, at charges of +3, +2, +1, 0, −1 and −2. Where PBEsol left other forms near the best there, the lowest few were relaxed in r²SCAN too. Last, two in PBEsol began from the best structure of a nearby charge. That stage found no clearly lower state that is counted. Each of three sites of Al had its own search through the charges. The numbers here are for the site Al3, on which the defect costs least in r²SCAN, to within 0.05 eV, at a charge of 0. Of the five sites that Al has, only three were calculated.", "The levels on the other sites are only for information, and are from r²SCAN's energies in the first supercell, counted from HSE06's valence-band top. On Al5 it costs 0.01 eV more in mid-gap, and has (+2/+1) at 0.32 eV; (+1/0) at 0.94 eV; (0/−1) at 3.65 eV. On Al4 it costs 0.02 eV more in mid-gap, and has (+2/+1) at 0.41 eV; (+1/0) at 0.92 eV; (0/−1) at 3.67 eV.", "Only the nearest neighbours are listed, so longer bonds may be left out.", "An element's sites are numbered in the order in which the structure lists them.", "Every value leaves out spin–orbit coupling, which in r²SCAN hardly changes the host's gap.", "The host was relaxed with its symmetry kept. On a coarser k-mesh that both codes took, VASP's gap with the supercell's PAW files differs from our DFT code's in HSE06 by −0.008 eV (−0.2%), and in DD-RSH-CAM by −0.045 eV (−0.7%). The conduction-band bottom is set by our DFT code's gap, so depths below it from VASP's cells would change by as much against VASP's own.", "DD-RSH-CAM's share of exact exchange comes from the electronic permittivity in r²SCAN, and wasn't made self-consistent. Fitted to the screening in the random-phase approximation on r²SCAN's bands, its inverse range is 1.44 Å⁻¹.", "The search can still miss a lower structure. In 91 settled defects of a random sample, twelve further random starting structures at each charge that they held lowered the least energy at some Fermi level by over 0.1 eV in 11, in r²SCAN's first supercell. The median of those falls was 0.4 eV (17% of the gap), and the largest 1.9 eV. Counting unstable charges too, 27 of 424 states fell by over 0.1 eV. This record's values include no such further random structures.", "To scale any error here, 0.1 eV is 1.9% of this crystal's gap in HSE06. The tests and other runs of ours that the methods' notes cite mostly used earlier builds of the programs."], "on r²SCAN": ["Aligned by the mean electrostatic potential, HSE06's valence-band top lies 0.63 eV below r²SCAN's, and its conduction-band bottom 0.11 eV above r²SCAN's, whose gap is 4.48 eV with the supercell's settings. Unless it is said below, a deep level stays put while those edges move, so its depth changes by that edge's shift.", "With r²SCAN, VASP also relaxed the states that are stable or nearly so in a larger supercell, of 128 atoms whose images lie 11.8 Å apart, and corrected them likewise. That changed their energies by +0.03 eV at +3, +0.10 eV at +2, +0.01 eV at +1, +0.01 eV at 0, +0.02 eV at −1 and +0.04 eV at −2. The results include those changes, while the structures and the relaxation that follows a capture are the first cell's. Any other charge takes the change of the nearest one that was repeated. Counting from the valence-band top, the first cell alone gave (+2/+1) at 0.30 eV; (+1/0) at 0.89 eV; (0/−1) at 3.61 eV.", "At a charge of −1, with four unpaired electrons and 93% of the atoms' spin on one Fe, it has 4 N at 2.04 Å, where Al had 4 N at 1.89 Å. At a charge of 0, with five unpaired electrons and 85% of the atoms' spin on one Fe, it has 4 N at 1.97 Å, where Al had 4 N at 1.89 Å. At a charge of +1, with four unpaired electrons and 87% of the atoms' spin on one Fe, it has 4 N at 1.88 to 1.93 Å, where Al had 4 N at 1.89 Å. At a charge of +2, with three unpaired electrons and 91% of the atoms' spin on one Fe, it has 4 N at 1.85 Å, where Al had 4 N at 1.89 Å.", "These energies put the crystal 2 meV per atom above its competing phases of other formulas, which is within the functional's error, so it is taken as level with them, which narrows the chemical potentials' range or fixes them.", "At a charge of −1 the defect can capture a hole from the valence-band top, which frees 3.62 eV. The atoms then move, by 0.8 amu^½ Å in mass-weighted distance, and give 0.60 eV to phonons, so the emission peaks at 3.02 eV. Of that relaxation, 0.25 eV is the correction for the cell's size, mostly for the ions' polarisation beyond it. The motion and its forces are only those within the cell. By the forces that set off that motion, the phonons' mean energy is 83 meV, and so the Huang–Rhys factor is 7.2. That makes the band 0.53 eV wide at half its height in the cold, and 0.55 eV at 300 K. The two states' parabolas cross 3.8 eV up, which is the classical barrier to capture without light. Any error in HSE06's gap passes into these energies. Stiff modes rule the phonons' mean energy, so the Huang–Rhys factor is a lower bound. This isn't the light of a transition within Fe's own d or f shells, which wasn't calculated. In our tests of an earlier version of this method in GaN, emission peaks were 0.15 to 0.9 eV too low, or 4 to 26% of its gap.", "Where Fe has a partly filled d or f shell, its levels are less sure, since r²SCAN misplaces such a shell. That near the valence-band top, and at so high a charge, (+2/+1) may not lie in the gap at all, given the error of the correction for the cell's size.", "With the Fermi level at the valence-band top, the formation energy is 16.93 eV at a charge of −3. By these runs that charge is never stable, and in a larger cell the defect may not keep it.", "N₂ is taken as no richer than at 1000 K and 1 bar, and all else is at 0 K. With the Fermi level less than 0.18 eV below the conduction-band bottom its energy is below zero, so it would form until it had pushed the Fermi level back.", "At a charge of +3, where it isn't stable, the last carriers may be the band's own, which only so small a cell holds near the defect. The size correction reaches 2.0 eV in the first supercell, so the energy at a charge of +3 is less sure. The level (+2/+1) lies inside r²SCAN's own valence band, and would leave the gap if it moved with that edge to HSE06's. HSE06 often makes so wide a gap too narrow, by a few tenths of an eV or, in the widest, by over 2 eV, so levels may lie further from one edge or both than is given, and one just inside the true gap may be missed. The edges' error also passes into the formation energies of charged states, and of those with a shallow or localised carrier.", "The chemical potentials rest on energies at 0 K in r²SCAN, by our DFT code, of the elements, the host and any competing phases, each relaxed within its symmetry and searched for lower magnetic states in small cells. Those phases were picked from lists of known and predicted crystals by earlier calculations and learned potentials' estimates, so one may have been missed. Unmeasured cells that seem to be only the host with a little of the guest weren't counted."], "on HSE06": ["Our DFT code then relaxed the perfect cell and eight of the defect's structures in HSE06, on the same lattice. The perfect cell's atoms moved by up to 0.01 Å, which gained 0.01 eV, and the defect's structures were given the same moves beforehand. The valence-band top and the gap of 5.23 eV are HSE06's by our DFT code for the crystal's own cell, whose atoms were relaxed likewise, but on a k-mesh and with its symmetry kept. That hardly changed the gap.", "At each structure's end our DFT code searched for a lower electronic state, with the net spin free. The atoms were held in that search, so it can miss a state that is lower only once they have moved. For the states that count it found none more than 0.03 eV lower.", "With r²SCAN, VASP also relaxed the states that are stable or nearly so in a larger supercell, of 128 atoms whose images lie 11.8 Å apart, and corrected them likewise. That changed their energies by +0.03 eV at +3, +0.10 eV at +2, +0.01 eV at +1, +0.01 eV at 0, +0.02 eV at −1 and +0.04 eV at −2. HSE06 wasn't run in that cell, and its energies at those charges are given the same changes. Any other charge takes the change of the nearest one that was repeated.", "As the Fermi level rises through the gap, the defect's charge goes from +1 to 0, then −1. (+1/0) lies 0.34 eV above the valence-band top and 4.89 eV below the conduction-band bottom. (0/−1) lies 3.25 eV above the valence-band top and 1.98 eV below the conduction-band bottom.", "Counting from the valence-band top, the study from r²SCAN's energies, in the same gap, has (+2/+1) at 0.21 eV; (+1/0) at 0.88 eV; (0/−1) at 3.62 eV.", "At a charge of −1, with four unpaired electrons and 88% of the atoms' spin on one Fe, it has 4 N at 2.03 to 2.06 Å, where Al had 4 N at 1.90 Å. At a charge of 0, with five unpaired electrons and 81% of the atoms' spin on one Fe, it has 4 N at 1.96 Å, where Al had 4 N at 1.90 Å. At a charge of +1, with four unpaired electrons and 83% of the atoms' spin on one Fe, it has 4 N at 1.89 to 1.92 Å, where Al had 4 N at 1.90 Å.", "The defect's own relaxation in HSE06 gained 0.03 eV at +3, 0.01 eV at +2, 0.01 eV at +1, 0.01 eV at 0, 0.01 eV at −1, 0.02 eV at −2 and 0.03 eV at −3.", "At a charge of −1 the defect can capture a hole from the valence-band top, which frees 3.25 eV. The atoms then move, by 0.8 amu^½ Å in mass-weighted distance, and give 0.67 eV to phonons, so the emission peaks at 2.58 eV. Of that relaxation, 0.25 eV is the correction for the cell's size, mostly for the ions' polarisation beyond it. The motion and its forces are only those within the cell. By the forces that set off that motion, the phonons' mean energy is 85 meV, and so the Huang–Rhys factor is 7.9. That makes the band 0.56 eV wide at half its height in the cold, and 0.59 eV at 300 K. The two states' parabolas cross 2.5 eV up, which is the classical barrier to capture without light. Any error in HSE06's gap passes into these energies. Stiff modes rule the phonons' mean energy, so the Huang–Rhys factor is a lower bound. This isn't the light of a transition within Fe's own d or f shells, which wasn't calculated. This hybrid's light, as it's calculated here, wasn't checked against measurement.", "Where Fe has a partly filled d or f shell, its levels are less sure, since its starting structures and spins come from semilocal functionals, and a hybrid too can misplace such a shell.", "HSE06 often makes so wide a gap too narrow, by a few tenths of an eV or, in the widest, by over 2 eV, so levels may lie further from one edge or both than is given, and one just inside the true gap may be missed."], "on DD-RSH-CAM": ["Our DFT code then relaxed the perfect cell and eight of the defect's structures in DD-RSH-CAM, on the same lattice. The perfect cell's atoms moved by up to 0.01 Å, which gained 0.00 eV, and the defect's structures were given the same moves beforehand. The valence-band top and the gap of 5.99 eV are DD-RSH-CAM's by our DFT code for the crystal's own cell, whose atoms were relaxed likewise, but on a k-mesh and with its symmetry kept. That hardly changed the gap. DD-RSH-CAM's share of exact exchange falls from 100% at short range to 23% at long range, which is the inverse of the crystal's electronic permittivity, and is half way between at 0.3 Å.", "At each structure's end our DFT code searched for a lower electronic state, with the net spin free. The atoms were held in that search, so it can miss a state that is lower only once they have moved. For the states that count it found none more than 0.03 eV lower.", "With r²SCAN, VASP also relaxed the states that are stable or nearly so in a larger supercell, of 128 atoms whose images lie 11.8 Å apart, and corrected them likewise. That changed their energies by +0.03 eV at +3, +0.10 eV at +2, +0.01 eV at +1, +0.01 eV at 0, +0.02 eV at −1 and +0.04 eV at −2. DD-RSH-CAM wasn't run in that cell, and its energies at those charges are given the same changes. Any other charge takes the change of the nearest one that was repeated.", "As the Fermi level rises through the gap, the defect's charge goes from +1 to 0, then −1. (+1/0) lies 0.48 eV above the valence-band top and 5.51 eV below the conduction-band bottom. (0/−1) lies 4.08 eV above the valence-band top and 1.91 eV below the conduction-band bottom.", "Counting from the valence-band top, the study from r²SCAN's energies, in HSE06's gap of 5.2 eV, has (+2/+1) at 0.21 eV; (+1/0) at 0.88 eV; (0/−1) at 3.62 eV. That puts (+2/+1) 5.02 eV, (+1/0) 4.35 eV and (0/−1) 1.61 eV below HSE06's conduction-band bottom.", "At a charge of −1, with four unpaired electrons and 91% of the atoms' spin on one Fe, it has 4 N at 2.05 to 2.09 Å, where Al had 4 N at 1.90 Å. At a charge of 0, with five unpaired electrons and 86% of the atoms' spin on one Fe, it has 4 N at 1.97 Å, where Al had 4 N at 1.90 Å. At a charge of +1, with four unpaired electrons and 82% of the atoms' spin on one Fe, it has 4 N at 1.93 to 2.02 Å, where Al had 4 N at 1.90 Å.", "The defect's own relaxation in DD-RSH-CAM gained 0.46 eV at +3, 0.25 eV at +2, 0.13 eV at +1, 0.01 eV at 0, 0.03 eV at −1, 0.06 eV at −2 and 0.19 eV at −3.", "At a charge of −1 the defect can capture a hole from the valence-band top, which frees 4.08 eV. The atoms then move, by 0.9 amu^½ Å in mass-weighted distance, and give 0.79 eV to phonons, so the emission peaks at 3.29 eV. Of that relaxation, 0.26 eV is the correction for the cell's size, mostly for the ions' polarisation beyond it. The motion and its forces are only those within the cell. By the forces that set off that motion, the phonons' mean energy is 85 meV, and so the Huang–Rhys factor is 9.3. That makes the band 0.61 eV wide at half its height in the cold, and 0.63 eV at 300 K. The two states' parabolas cross 3.4 eV up, which is the classical barrier to capture without light. Any error in DD-RSH-CAM's gap passes into these energies. Stiff modes rule the phonons' mean energy, so the Huang–Rhys factor is a lower bound. This isn't the light of a transition within Fe's own d or f shells, which wasn't calculated. This hybrid's light, as it's calculated here, wasn't checked against measurement.", "Where Fe has a partly filled d or f shell, its levels are less sure, since its starting structures and spins come from semilocal functionals, and a hybrid too can misplace such a shell.", "The search can miss holes that are trapped on separate anions, and the hybrid was given a further start for them only where its notes say so, on one choice of atoms. So a state with several holes may lie lower than any here, by some tenths of an eV or more, which would move or add levels on the valence band's side."]}, "run_times": ["HSE06 single point, with a search for lower states, in our DFT code, 2 runs (64 atoms): 99 to 230 s each on 8 vCPUs (AMD EPYC, Intel Xeon).", "HSE06 relaxation, with a search for lower states, in our DFT code, 9 runs (64 atoms): 53 to 1,637 s each on 8 vCPUs (AMD EPYC, Intel Xeon).", "HSE06 band edges of the host in our DFT code (16 atoms): 16 s on 16 vCPUs (AMD EPYC).", "HSE06 relaxation of the host's own cell in our DFT code (16 atoms): 155 s on 8 vCPUs (Intel Xeon).", "HSE06 band edges of the host in our DFT code (16 atoms): 84 s on 8 vCPUs (Intel Xeon).", "DD-RSH-CAM single point, with a search for lower states, in our DFT code, 2 runs (64 atoms): 124 to 477 s each on 8 vCPUs (AMD EPYC, Intel Xeon).", "DD-RSH-CAM relaxation, with a search for lower states, in our DFT code, 9 runs (64 atoms): 70 to 2,952 s each on 8 vCPUs (AMD EPYC, Intel Xeon).", "DD-RSH-CAM band edges of the host in our DFT code (16 atoms): 28 s on 16 vCPUs (AMD EPYC).", "DD-RSH-CAM relaxation of the host's own cell in our DFT code (16 atoms): 94 s on 8 vCPUs (AMD EPYC).", "DD-RSH-CAM band edges of the host in our DFT code (16 atoms): 79 s on 8 vCPUs (AMD EPYC).", "HSE06 single point of a reference in our DFT code, 2 runs (1 atoms): 12 to 76 s each on 8 vCPUs (AMD EPYC).", "r²SCAN single point, with a search for lower states, in our DFT code, 5 runs (64 atoms): 20 to 87 s each on 8 vCPUs (AMD EPYC, Intel Xeon).", "r²SCAN single point of a reference in our DFT code, 2 runs (1 atoms): 3 to 4 s each on 8 vCPUs (AMD EPYC)."]}